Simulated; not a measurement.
{"formula": "CaNiZn11", "space_group": "C2/m", "property": "plasma frequency and Fermi velocity", "method": {"name": "r²SCAN", "program": "The DFT code and BoltzTraP2 26.3.1", "known_error": "In our tests on 28 metals, its plasma frequencies missed the measured ones by 13% in the median and were mostly too high, most of all in the magnets Fe and FeSn, at 1.7 and 2.6 times the measured."}, "notes": ["BoltzTraP2 interpolated the bands from 6422 irreducible k-points. The sums over the Fermi surface are at 300 K, without spin–orbit coupling. The plasma frequency is Drude's, unscreened. All electrons are taken to have one mean free path λ, which isn't calculated. Correlations that make electrons heavier are left out."], "structure": {"cell": {"a": 5.014, "b": 12.454, "c": 6.689, "beta": 111.88}, "sites": [["Ca", "2a", 0, 0, 0], ["Ni", "2d", 0, 0.5, 0.5], ["Zn", "2c", 0, 0, 0.5], ["Zn", "4e", 0.25, 0.25, 0], ["Zn", "8j", 0.1045, 0.3913, 0.2239], ["Zn", "8j", 0.1954, 0.1726, 0.3591]], "relaxed_in": "r²SCAN", "starting_structure": "a calculated one from the Alexandria database"}, "values": {"plasma_frequency_eV": 5.33, "rms_fermi_velocity_1e5_m_per_s": 6.82, "resistivity_times_mean_free_path_1e-16_ohm_m2": 12.7, "lowest_plasma_frequency_eV": 5.02, "highest_plasma_frequency_eV": 5.85, "resistivity_times_mean_free_path_along_best_axis_1e-16_ohm_m2": 11.3, "resistivity_times_mean_free_path_along_worst_axis_1e-16_ohm_m2": 13.7}, "ground_state": {"method": "r²SCAN", "program": "dft", "energy_above_hull_meV_per_atom": 38, "magnetic_order": "none"}, "notes_on_the_results": {"notes": ["The plasma frequency is 5.85 eV at 4° from a, 5.09 at 4° from the normal to the ab plane and 5.02 along b, with a root mean square of 5.33. On their own k-mesh, these sums have 0.35 states per eV and atom at the Fermi level.", "The resistivity times λ is 11.3 × 10⁻¹⁶ Ω m² at 3° from a, 13.3 along b and 13.7 at 3° from the normal to the ab plane, with a harmonic mean of 12.7."]}, "run_times": {"this_property": ["r²SCAN single point with band energies, 13 runs (13 atoms, 240 k-points): from 16 s (bands at 124 k-points) to 60 s (bands at 1,605 k-points) on 16 vCPUs (AMD EPYC), summing to 6.9 min.", "BoltzTraP2, band interpolation and Boltzmann transport, 4 runs (13 atoms, 7 bands): from 7 s (124 irreducible k-points) to 35 s (2,390 irreducible k-points) on 4 vCPUs (AMD EPYC), summing to 67 s.", "BoltzTraP2, band interpolation and Boltzmann transport (13 atoms, 7 bands, 6,422 irreducible k-points): 1.9 min on 32 vCPUs (AMD EPYC).", "Together these used 2.9 vCPU-hours."]}}